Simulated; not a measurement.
{"formula": "Ac2FeInO6", "space_group": "C2/m", "property": "magnetic ordering temperature, exchange couplings and magnons", "method": {"name": "r²SCAN+U (U = 2.5 eV on Fe) fit to collinear orders' energies, with a classical Monte Carlo", "program": "The DFT code and UppASD 6.0.2", "known_error": "On oxides and fluorides with a U it was mostly too low, and came within a quarter of the measured ordering temperature for 7 of 9 in our first test but only 1 of 11 in a second, where it gave 0.1 to 2 times the measured one, and it was far too high for a ferromagnetic iodide."}, "notes": ["The couplings are from the energies of collinear orders, with the relaxed crystal held. 18 runs were made, in cells of up to 40 atoms. The k-meshes have 16 to 36 points.", "The Curie–Weiss temperature is much rougher than an ordering temperature, and can have the wrong sign where couplings compete.", "A coupling's neighbours are the number of such pairs that an atom of its first site has, on average.", "With the same couplings, quantum spins S would have mean-field and Curie–Weiss temperatures (S + 1)/S times as large as these classical ones.", "With a U the couplings and magnons may still be too strong. Classical spins order too low, which can hide that in the temperature.", "The values leave out spin–orbit coupling.", "The remaining notes are on the crystal's structure and ground state.", "In our tests on oxides, the gap in r²SCAN with a U missed measured ones by 0.5 eV on average, and was about as often too wide as too narrow.", "r²SCAN+U can choose the wrong magnetic order, or give one to a crystal that really has none."], "caution": "Some of these results are doubtful; see the notes after them.", "values": {"neel_temperature_K": null, "mean_field_temperature_K": 45, "curie_weiss_temperature_K": -123, "model_keeps_the_order": true, "magnon_bandwidth_meV": 8.7, "fastest_magnon_speed_km_per_s": 5.5, "mean_spins_with_what_they_induce_μB": {"Fe": 5.0}, "chief_couplings": [{"pair": "Fe–Fe", "distance_Å": 5.76, "neighbours": 2, "spins": "opposed", "J_meV": -3.75}, {"pair": "Fe–Fe", "distance_Å": 5.76, "neighbours": 4, "spins": "half opposed", "J_meV": -2.77}, {"pair": "Fe–Fe", "distance_Å": 5.8, "neighbours": 4, "spins": "half opposed", "J_meV": -2.38}, {"pair": "Fe–Fe", "distance_Å": 5.83, "neighbours": 2, "spins": "opposed", "J_meV": -1.9}, {"pair": "Fe–Fe", "distance_Å": 8.2, "neighbours": 4, "spins": "parallel", "J_meV": 0.06}]}, "structure": {"cell": {"a": 9.998, "b": 5.756, "c": 5.834, "beta": 125.22}, "sites": [["Fe", "2a", 0, 0, 0], ["In", "2d", 0, 0.5, 0.5], ["Ac", "4i", 0.2511, 0, 0.7601], ["O", "4i", 0.2422, 0, 0.3251], ["O", "8j", 0.0469, 0.2439, 0.8055]], "relaxed_in": "r²SCAN+U (U = 2.5 eV on Fe)", "starting_structure": "a calculated one from the Alexandria database"}, "ground_state": {"method": "r²SCAN+U", "program": "dft", "energy_above_hull_meV_per_atom": 31, "magnetic_order": "antiferromagnetic"}, "notes_on_the_results": {"notes": ["They are fitted to E = −Σ J e·e over pairs of unit vectors, so a positive J favours parallel spins. There are 6 couplings, out to 8.2 Å, which take in those of longer bonds. Of the couplings, 1 is too small to tell from none, and taken as none. The fit misses the energies by 0.06 meV per spin, where those energies span 22 meV per spin.", "All of one atom's couplings add up to: Fe +11.6 meV. In such a sum each counts as positive where it favours this order. In the model, parallel spins lie 22 meV per spin above this order, with the structure held.", "Cooled in UppASD, the model ends in a spiral or canted state, 0.01 meV per spin below this order. That gain is only 0.2% of the cooled state's energy. In that state the Fe–Fe pairs at 5.76 Å that are parallel in this order have a mean cosine of +0.71, and the Fe–Fe pairs at 5.76 Å that are opposed in this order have a mean cosine of −0.88. That is so near to this order that it counts as the same.", "In a classical Monte Carlo (UppASD) it orders at 15 K, against 45 K in mean field. In one direction the order has next to no stiffness, so the Monte Carlo's figure depends much on the shape of the sample that was simulated, and isn't given as a value.", "The magnons are from linear spin-wave theory without anisotropy. The long waves' speed in the slowest direction couldn't be settled."]}, "run_times": {"this_property": ["r²SCAN+U single point, 12 runs (spin-polarised): from 14 s (20 atoms, 32 k-points) to 68 s (40 atoms, 16 k-points) on 16 vCPUs (Intel Xeon), summing to 10 min.", "r²SCAN+U single point, 6 runs (20 atoms, spin-polarised): from 61 s to 1.8 min (both of those: 32 k-points) on 4 vCPUs (Intel Xeon), summing to 8.6 min.", "UppASD, classical Heisenberg Monte Carlo temperature scan with the model's ground state and spin waves (2 spins and 16 couplings per cell, supercells of some thousands of spins): 4.3 min on 16 vCPUs (AMD EPYC).", "Together these used 4.4 vCPU-hours."]}}